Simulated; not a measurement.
{"formula": "SrPd2Si2", "space_group": "P4/nmm", "property": "orbital make-up of the electronic states", "method": {"name": "r²SCAN, with Löwdin's projections of the states", "program": "our DFT code", "known_error": "In our tests on 61 crystals, our DFT code and VASP agreed within 0.05 eV on a centre and 1 point on a share nine times in ten, but another choice of orbitals often changes a share by 10 to 60% of itself, and typically moves a centre by 0.1 eV, or by 0.3 for an early metal's d and 0.7 for a metal's p."}, "notes": ["Our DFT code projects the states on free atoms' orbitals, made orthogonal by Löwdin's method, and our own script averages over energy, so counts and shares are approximate.", "A shell's centre is the mean energy of the middle 80% of its filled states, over all its element's atoms, and its marks are the means around their 10% and 90% points. Its count includes its share of the bonds, so a formally empty shell has one too.", "Energies are from the Fermi level, and states are counted down to −12 eV, or −17 for Si 3p. A shell may have gaps between its marks, so its centre is a mean and needn't be a level. Weight in a distant band can pull a mark far out, and the centre too.", "Densities of states are of both spins, and are converged to about 5%, except beside narrow peaks and in dips. Those at the Fermi level are averaged over about 0.1 eV, so beside a steep edge they take in its tail.", "The rest of the states lies in shells that aren't named, such as most elements' outer s, or in no orbital, as between the atoms. Most metals' empty p shells aren't projected on, so their neighbours' counts and shares take in part of that weight.", "The empty d shell of Sr is projected on for the shares, and not for the counts.", "The d shell of Sr is wide enough to take in part of the neighbours' states, so its weight at the Fermi level can be too high."], "caution": "The crystal's structure or ground state is in some doubt; see the notes after the results.", "structure": {"origin_choice": 2, "cell": {"a": 4.28, "c": 10.114}, "sites": [["Sr", "2c", 0.25, 0.25, 0.2542], ["Pd", "2a", 0.75, 0.25, 0], ["Pd", "2c", 0.25, 0.25, 0.6231], ["Si", "2b", 0.75, 0.25, 0.5], ["Si", "2c", 0.25, 0.25, 0.8774]], "relaxed_in": "r²SCAN", "starting_structure": "a calculated one from the Open Quantum Materials Database"}, "values": {"filled_shells": {"Pd 4d": {"electrons_per_atom": 9.3, "centre_eV": -3.91, "lower_mark_eV": -5.5, "upper_mark_eV": -2.2}, "Si 3p": {"electrons_per_atom": 3.0, "centre_eV": -3.12, "lower_mark_eV": -5.9, "upper_mark_eV": -0.4}}, "states_at_the_fermi_level_per_eV_per_atom": 0.44, "mean_states_per_eV_per_atom_in_ranges_from_the_fermi_level": {"−1.5 to 0 eV": 0.48, "−0.3 to 0 eV": 0.48, "0 to 0.3 eV": 0.4, "0 to 1.5 eV": 0.38}, "shares_at_the_fermi_level_percent": {"Si 3p": 46, "Pd 4d": 23, "Sr 4d": 20, "the rest": 11}, "states_at_the_fermi_level_per_eV_per_atom_of_its_element": {"Sr 4d": 0.44, "Pd 4d": 0.25, "Si 3p": 0.5}}, "ground_state": {"method": "r²SCAN", "program": "our DFT code", "energy_above_hull_meV_per_atom": 30, "magnetic_order": "none"}, "notes_on_the_results": {"notes": ["Within 1.5 eV of the Fermi level the density of states, per eV and atom and averaged over about 0.1 eV, is highest (0.69) at −0.65 eV. It stays above half of that from −2.33 to +1.28 eV, which reaches beyond those 1.5 eV. Within 1.5 eV of the Fermi level it is lowest (0.26) at the upper end of that range.", "The remaining notes are on the crystal's structure and ground state.", "The crystal lies 30 meV per atom above another structure of this formula, one from the Materials Project in space group I4/mmm."]}, "run_times": {"this_property": ["Our DFT code, r²SCAN single point with density of states, 2 runs (10 atoms, 256 k-points, 1,575-point k-mesh for the density of states): 12 to 13 s each on 16 vCPUs (AMD EPYC).", "Of these, the runs added for the analysis of the shells (methods run: r²SCAN) used 3.2 vCPU-minutes.", "Of these, the runs added for the analysis of the Fermi level (methods run: r²SCAN) used 3.5 vCPU-minutes.", "A calculation may also rest on runs that weren't added for it."]}}